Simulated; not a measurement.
{"formula": "LiSrAl3N4", "space_group": "P-1", "property": "large polarons", "method": {"name": "r²SCAN, by Fröhlich's model and Feynman's solution of it, from the band masses, the Born charges and the vibrations at Γ", "program": "dft", "known_error": "In our tests on six simple semiconductors and halides, the electrons' coupling lay within 20% of the value that follows from measurements in five (listed by Devreese, arXiv:cond-mat/0004497) and was half of it in CuCl (whose measured phonon we took from memory), and holes, edges of d or f bands and compounds of Pb, Bi or Po weren't tested."}, "notes": ["Masses are in electron masses, at the polar phonons' energy from each band edge, and α is the Fröhlich coupling. The model leaves out short-range forces, which can trap a carrier whatever its α.", "Here k is in the reciprocal vectors of the cell that is given.", "The remaining notes are on the crystal's structure and ground state.", "The gap in r²SCAN is typically 20 to 30% too narrow, by our tests."], "values": {"electron_frohlich_coupling": 1.65, "electron_polaron_binding_meV": 106, "electron_polaron_mass_m_e": 0.81, "hole_frohlich_coupling": 2.49, "hole_polaron_binding_meV": 162, "hole_polaron_mass_m_e": 2.2, "mean_longitudinal_polar_phonon_meV": 63}, "structure": {"cell": {"a": 5.838, "b": 7.473, "c": 9.917, "alpha": 83.63, "beta": 76.83, "gamma": 79.59}, "sites": [["Li", "2i", 0.0313, 0.1738, 0.3881], ["Li", "2i", 0.2897, 0.3203, 0.8552], ["Sr", "2i", 0.4762, 0.1159, 0.1283], ["Sr", "2i", 0.4957, 0.366, 0.3727], ["Al", "2i", 0.031, 0.939, 0.1244], ["Al", "2i", 0.0524, 0.4543, 0.6232], ["Al", "2i", 0.0635, 0.7035, 0.8669], ["Al", "2i", 0.3216, 0.057, 0.6003], ["Al", "2i", 0.325, 0.5597, 0.1019], ["Al", "2i", 0.3318, 0.7915, 0.3525], ["N", "2i", 0.1144, 0.4171, 0.2202], ["N", "2i", 0.1263, 0.145, 0.9957], ["N", "2i", 0.1507, 0.6324, 0.4716], ["N", "2i", 0.1589, 0.9093, 0.7387], ["N", "2i", 0.3018, 0.7908, 0.1674], ["N", "2i", 0.331, 0.2952, 0.6438], ["N", "2i", 0.3373, 0.0228, 0.4117], ["N", "2i", 0.3488, 0.5686, 0.9075]], "relaxed_in": "r²SCAN", "starting_structure": "a calculated one from the Materials Project"}, "ground_state": {"method": "r²SCAN", "program": "dft", "energy_above_hull_meV_per_atom": 0, "magnetic_order": "none"}, "notes_on_the_results": {"notes": ["ε∞ is 4.61 and ε₀ is 13.5, and 1/ε∞ − 1/ε₀, as a mean over directions, is 0.143. The longitudinal polar modes that screen most lie between 21 and 107 meV. One mean stands for them only roughly.", "Electrons, at the zone-boundary point k = (0.5, 0.5, 0.5): the conductivity mass is 0.59, and α uses ⟨√m⟩² = 0.54. Summed over the polar modes, α is 1.65, and with a mean phonon of 63 meV the length √(ħ/2mω) is 10.6 Å. The polaron is bound by 106 meV, and its mass is 0.81.", "Holes, at a point near k = (0.13, 0.33, 0.5): the conductivity mass is 1.3, and α uses ⟨√m⟩² = 1.2. Summed over the polar modes, α is 2.49, and with a mean phonon of 63 meV the length √(ħ/2mω) is 7.0 Å. The polaron is bound by 162 meV, and its mass is 2.2.", "Each band within 0.12 eV of an edge is calculated out to 0.4 Å⁻¹ from it, and interpolated smoothly between the calculated directions. The conductivity mass is from the carriers' mean squared speed in those bands, by Boltzmann's weights. Their kT is set to two fifths of the phonons' energy, so that a parabolic band's current would be carried at that energy.", "For the coupling and the range of masses, a band is taken as a parabola in each direction, which understates α and the polaron's mass where it flattens further out. Where it doesn't reach the phonons' energy, the parabola is fitted where it comes nearest to that, and is rough. In the coupling, a split-off band counts by its Boltzmann factor at 300 K, or is left out if it's over 0.04 eV away and flat in some direction. A polaron's mass is the conductivity mass times the factor that Feynman's whole solution gives for the ellipsoid that best fits its band."]}, "run_times": {"this_property": ["r²SCAN DFPT Γ-point phonons, permittivity and Born charges with their ground state (36 atoms, 30 k-points, further k-points of its own for the field's response): 1.9 min on 16 vCPUs (Intel Xeon).", "r²SCAN single point with band energies, 3 runs (36 atoms, 30 k-points): from 9 s (bands at 1 k-point) to 82 s (bands at 189 k-points) on 16 vCPUs (Intel Xeon), summing to 2.8 min.", "Together these used 75 vCPU-minutes."]}}